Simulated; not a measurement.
{"pair": "He–Al", "atomic_numbers": [2, 13], "series": ["Short-range repulsion between He and another atom", "Short-range repulsion between Al and another atom"], "about": "The energy of two neutral atoms as they're pushed together, over that of the separate atoms in the same method. It sets how an ion scatters and slows in plasma etching, sputtering and implantation. Each value is that of the lowest electronic state found with the nuclei at rest. A real collision can be too fast to stay in that state, and can eject electrons, and in a solid the neighbours change the last few eV.", "method": "All-electron calculations in PySCF, spin-unrestricted, with scalar relativity (spin-free X2C), Gaussian nuclei, density fitting and no spin–orbit coupling. The basis is Dyall's uncontracted all-electron triple-zeta one, to which we added even-tempered diffuse functions, and d and f functions in its gaps. It has no counterpoise correction. Of the functionals, r²SCAN is the main one, and only ωB97M-V has a term for dispersion.", "search": "At each distance r²SCAN searched the spins and the numbers of filled σ, π, δ and φ orbitals, in the like double-zeta basis, with real orbitals and the symmetry C2v. It moved one electron at a time, tried the neighbouring distances' configurations and orbitals, and tried opposite spins on the two atoms. The other methods ranked up to twelve of its configurations within 2 eV of its lowest, in that basis. Its own lowest few and each of theirs were then run in the triple-zeta basis, where each method gives its lowest. They all start from r²SCAN's orbitals, so they can miss a state that it puts higher or lacks, as where Hartree–Fock would part the two spins further, or slide into another of the same symmetry. No solution's stability was tested, so one may be a saddle point, and too high. For each free atom, up to eight within 2 eV were run in every method. A d-block atom was also run from every high-spin filling of its s and d orbitals, and of their hybrids. Under about 100 eV, Hartree–Fock then made a like search of its own for the pair, and gives the lower of its two results. MP2 and CCSD(T) weren't run on that search's states.", "correlated_methods": "CCSD(T) is unrestricted MP2 in the triple-zeta basis, plus the difference between CCSD(T) and MP2 in the double-zeta one, without its highest empty orbitals. For the pair it's the lowest over the configurations that are lowest in r²SCAN, ωB97M-V or MP2. A run with an amplitude over 0.6 has broken down, and isn't counted, for the pair or for an atom. CCSD(T) also needs the same Hartree–Fock determinant in both bases. So under 100 eV it isn't given where a jump in the difference between their MP2 correlation energies suggests otherwise, as at about 0.2% of points. MP2 and CCSD(T) correlate all 15 electrons.", "formulas": "ZBL, Kr–C and Molière aren't calculations of this pair. They're the general screened Coulomb formulas that simulators of sputtering and implantation use, with the last two on Firsov's screening length, as in SDTrimSP's manual (Mutzke et al., report IPP 2019-02).", "numerical_checks": "A sample of 89 pairs was searched again, about twice as widely. Atoms with open d shells are the hardest to search, and there is one such atom in 39 of those pairs, and two in 14. Of the sample's 1845 distances, the second search was over 0.05 eV lower at 5 (at worst by 0.08 eV, for Mg–La at 2.2 Å, or 4% of its energy of 2.11 eV), and the first at 4 (at worst by 0.12 eV, for Br–Zr at 2 Å, or 7.1% of its energy of -1.67 eV). At 24 test geometries of 12 pairs, a much finer grid, exact integrals on the same density, and dropping fewer nearly dependent functions each moved r²SCAN's repulsion by at most 0.004 eV, and at most 0.7%.", "lab_check": "This sort of pair hasn't been checked against measurements, which we have only for pairs of noble gases. Pairs of noble gases missed our check against 26 curves of 14 pairs, which were fitted to the scattering of fast beams between 1954 and 1974, and mostly come from one review (Leonas, Sov. Phys. Usp. 15, 266 (1973)). At the middles of those curves, from 0.4 to 78 eV, r²SCAN's closest approach is off by a mean 5.4% (the mark was 5%, the signed mean is +3.7% and the worst 13%), CCSD(T)'s by 5.4% and the ZBL formula's by 9.7%. In its changes between pairs, of a mean 0.61 Å, r²SCAN is off by 21% (the mark was a third), with the right sign in 219 of the 222 over 0.1 Å.", "free_atoms_in_r²SCAN": {"He": {"spin": 0, "highest_filled_level_eV": -16.54}, "Al": {"spin": 1, "highest_filled_level_eV": -3.33}}, "energies_eV": [{"distance_Å": 0.05, "r²SCAN": 5440.6, "LDA": 5441.5, "PBE0": 5441.0, "ωB97M-V": 5441.4, "Hartree–Fock": 5441.7, "MP2": 5440.9, "CCSD(T)": 5441.0, "ZBL": 5366.5, "Kr–C": 5595.0, "Molière": 5329.7}, {"distance_Å": 0.07, "r²SCAN": 3502.2, "LDA": 3502.3, "PBE0": 3502.5, "ωB97M-V": 3503.3, "Hartree–Fock": 3503.3, "MP2": 3502.7, "CCSD(T)": 3502.8, "ZBL": 3418.2, "Kr–C": 3595.4, "Molière": 3419.1}, {"distance_Å": 0.1, "r²SCAN": 2113.8, "LDA": 2113.6, "PBE0": 2114.1, "ωB97M-V": 2115.0, "Hartree–Fock": 2114.8, "MP2": 2114.3, "CCSD(T)": 2114.5, "ZBL": 2043.0, "Kr–C": 2169.6, "Molière": 2066.6}, {"distance_Å": 0.125, "r²SCAN": 1496.7, "LDA": 1496.5, "PBE0": 1497.0, "ωB97M-V": 1497.7, "Hartree–Fock": 1497.4, "MP2": 1497.1, "CCSD(T)": 1497.2, "ZBL": 1446.7, "Kr–C": 1546.5, "Molière": 1476.1}, {"distance_Å": 0.15, "r²SCAN": 1105.3, "LDA": 1105.1, "PBE0": 1105.5, "ωB97M-V": 1106.1, "Hartree–Fock": 1105.8, "MP2": 1105.5, "CCSD(T)": 1105.6, "ZBL": 1074.3, "Kr–C": 1155.9, "Molière": 1105.1}, {"distance_Å": 0.2, "r²SCAN": 658.6, "LDA": 658.3, "PBE0": 658.6, "ωB97M-V": 659.2, "Hartree–Fock": 658.8, "MP2": 658.6, "CCSD(T)": 658.7, "ZBL": 649.2, "Kr–C": 709.1, "Molière": 679.5}, {"distance_Å": 0.25, "r²SCAN": 429.8, "LDA": 429.2, "PBE0": 429.8, "ωB97M-V": 430.2, "Hartree–Fock": 430.0, "MP2": 429.8, "CCSD(T)": 429.9, "ZBL": 424.5, "Kr–C": 472.1, "Molière": 453.9}, {"distance_Å": 0.3, "r²SCAN": 301.8, "LDA": 300.9, "PBE0": 301.6, "ωB97M-V": 302.1, "Hartree–Fock": 302.1, "MP2": 301.8, "CCSD(T)": 301.9, "ZBL": 292.3, "Kr–C": 331.7, "Molière": 320.9}, {"distance_Å": 0.35, "r²SCAN": 224.5, "LDA": 223.3, "PBE0": 224.4, "ωB97M-V": 224.9, "Hartree–Fock": 225.1, "MP2": 224.7, "CCSD(T)": 224.7, "ZBL": 208.9, "Kr–C": 242.1, "Molière": 236.6}, {"distance_Å": 0.4, "r²SCAN": 173.7, "LDA": 172.3, "PBE0": 173.7, "ωB97M-V": 174.0, "Hartree–Fock": 174.7, "MP2": 174.1, "CCSD(T)": 174.2, "ZBL": 153.6, "Kr–C": 181.8, "Molière": 180.1}, {"distance_Å": 0.45, "r²SCAN": 136.6, "LDA": 135.0, "PBE0": 136.5, "ωB97M-V": 136.7, "Hartree–Fock": 138.0, "MP2": 137.1, "CCSD(T)": 137.0, "ZBL": 115.5, "Kr–C": 139.5, "Molière": 140.7}, {"distance_Å": 0.5, "r²SCAN": 107.5, "LDA": 106.1, "PBE0": 107.5, "ωB97M-V": 107.6, "Hartree–Fock": 109.1, "MP2": 108.0, "CCSD(T)": 107.9, "ZBL": 88.59, "Kr–C": 108.9, "Molière": 112.2}, {"distance_Å": 0.6, "r²SCAN": 66.32, "LDA": 65.32, "PBE0": 66.24, "ωB97M-V": 66.37, "Hartree–Fock": 67.28, "MP2": 66.55, "CCSD(T)": 66.48, "ZBL": 54.55, "Kr–C": 69.18, "Molière": 74.6}, {"distance_Å": 0.7, "r²SCAN": 40.83, "LDA": 40.12, "PBE0": 40.77, "ωB97M-V": 40.88, "Hartree–Fock": 41.4, "MP2": 40.91, "CCSD(T)": 40.85, "ZBL": 35.25, "Kr–C": 45.83, "Molière": 51.84}, {"distance_Å": 0.8, "r²SCAN": 25.31, "LDA": 24.78, "PBE0": 25.28, "ωB97M-V": 25.38, "Hartree–Fock": 25.68, "MP2": 25.34, "CCSD(T)": 25.29, "ZBL": 23.63, "Kr–C": 31.38, "Molière": 37.11}, {"distance_Å": 0.9, "r²SCAN": 15.89, "LDA": 15.47, "PBE0": 15.89, "ωB97M-V": 15.97, "Hartree–Fock": 16.15, "MP2": 15.91, "CCSD(T)": 15.87, "ZBL": 16.31, "Kr–C": 22.06, "Molière": 27.14}, {"distance_Å": 1.0, "r²SCAN": 10.15, "LDA": 9.798, "PBE0": 10.17, "ωB97M-V": 10.25, "Hartree–Fock": 10.37, "MP2": 10.19, "CCSD(T)": 10.15, "ZBL": 11.52, "Kr–C": 15.85, "Molière": 20.16}, {"distance_Å": 1.1, "r²SCAN": 6.646, "LDA": 6.328, "PBE0": 6.663, "ωB97M-V": 6.743, "Hartree–Fock": 6.842, "MP2": 6.699, "CCSD(T)": 6.658, "ZBL": 8.291, "Kr–C": 11.6, "Molière": 15.16}, {"distance_Å": 1.2, "r²SCAN": 4.48, "LDA": 4.184, "PBE0": 4.494, "ωB97M-V": 4.569, "Hartree–Fock": 4.668, "MP2": 4.549, "CCSD(T)": 4.508, "ZBL": 6.061, "Kr–C": 8.626, "Molière": 11.5}, {"distance_Å": 1.3, "r²SCAN": 3.121, "LDA": 2.838, "PBE0": 3.128, "ωB97M-V": 3.197, "Hartree–Fock": 3.307, "MP2": 3.204, "CCSD(T)": 3.164, "ZBL": 4.49, "Kr–C": 6.498, "Molière": 8.791}, {"distance_Å": 1.4, "r²SCAN": 2.248, "LDA": 1.973, "PBE0": 2.245, "ωB97M-V": 2.307, "Hartree–Fock": 2.432, "MP2": 2.339, "CCSD(T)": 2.301, "ZBL": 3.366, "Kr–C": 4.95, "Molière": 6.762}, {"distance_Å": 1.5, "r²SCAN": 1.669, "LDA": 1.399, "PBE0": 1.655, "ωB97M-V": 1.708, "Hartree–Fock": 1.848, "MP2": 1.762, "CCSD(T)": 1.726, "ZBL": 2.549, "Kr–C": 3.807, "Molière": 5.23}, {"distance_Å": 1.6, "r²SCAN": 1.27, "LDA": 1.005, "PBE0": 1.243, "ωB97M-V": 1.288, "Hartree–Fock": 1.439, "MP2": 1.357, "CCSD(T)": 1.324, "ZBL": 1.948, "Kr–C": 2.952, "Molière": 4.063}, {"distance_Å": 1.8, "r²SCAN": 0.77, "LDA": 0.52, "PBE0": 0.722, "ωB97M-V": 0.75, "Hartree–Fock": 0.905, "MP2": 0.829, "CCSD(T)": 0.805, "ZBL": 1.168, "Kr–C": 1.81, "Molière": 2.481}, {"distance_Å": 2.0, "r²SCAN": 0.476, "LDA": 0.255, "PBE0": 0.419, "ωB97M-V": 0.433, "Hartree–Fock": 0.573, "MP2": 0.505, "CCSD(T)": 0.489, "ZBL": 0.721, "Kr–C": 1.133, "Molière": 1.534}, {"distance_Å": 2.2, "r²SCAN": 0.291, "LDA": 0.108, "PBE0": 0.237, "ωB97M-V": 0.243, "Hartree–Fock": 0.356, "MP2": 0.298, "CCSD(T)": 0.288, "ZBL": 0.457, "Kr–C": 0.72, "Molière": 0.958}, {"distance_Å": 2.4, "r²SCAN": 0.173, "LDA": 0.03, "PBE0": 0.128, "ωB97M-V": 0.129, "Hartree–Fock": 0.216, "MP2": 0.168, "CCSD(T)": 0.162, "ZBL": 0.297, "Kr–C": 0.463, "Molière": 0.603}, {"distance_Å": 2.6, "r²SCAN": 0.1, "LDA": -0.008, "PBE0": 0.065, "ωB97M-V": 0.064, "Hartree–Fock": 0.128, "MP2": 0.09, "CCSD(T)": 0.086, "ZBL": 0.197, "Kr–C": 0.301, "Molière": 0.383}, {"distance_Å": 2.8, "r²SCAN": 0.057, "LDA": -0.023, "PBE0": 0.029, "ωB97M-V": 0.028, "Hartree–Fock": 0.074, "MP2": 0.045, "CCSD(T)": 0.042, "ZBL": 0.133, "Kr–C": 0.197, "Molière": 0.244}], "closest_approach": {"about": "The turning point of a head-on collision with that energy in the centre-of-mass frame, by interpolating each method's energies.", "values": [{"energy_eV": 1, "distance_Å": {"r²SCAN": 1.693, "LDA": 1.601, "PBE0": 1.679, "ωB97M-V": 1.693, "Hartree–Fock": 1.756, "MP2": 1.723, "CCSD(T)": 1.712, "ZBL": 1.863, "Kr–C": 2.054, "Molière": 2.182}, "formulas'_errors_in_%_of_r²SCAN's_distance": {"ZBL": 10.0, "Kr–C": 21.3, "Molière": 28.8}, "of_the_methods_but_Hartree–Fock": {"spread_in_%_of_r²SCAN's_distance": 7.2, "against_ZBL": "all stop the atoms closer together"}}, {"energy_eV": 3, "distance_Å": {"r²SCAN": 1.312, "LDA": 1.285, "PBE0": 1.312, "ωB97M-V": 1.319, "Hartree–Fock": 1.33, "MP2": 1.32, "CCSD(T)": 1.316, "ZBL": 1.441, "Kr–C": 1.594, "Molière": 1.722}, "formulas'_errors_in_%_of_r²SCAN's_distance": {"ZBL": 9.9, "Kr–C": 21.5, "Molière": 31.3}, "of_the_methods_but_Hartree–Fock": {"spread_in_%_of_r²SCAN's_distance": 2.7, "against_ZBL": "all stop the atoms closer together"}}, {"energy_eV": 10, "distance_Å": {"r²SCAN": 1.004, "LDA": 0.995, "PBE0": 1.004, "ωB97M-V": 1.006, "Hartree–Fock": 1.009, "MP2": 1.004, "CCSD(T)": 1.003, "ZBL": 1.042, "Kr–C": 1.15, "Molière": 1.252}, "formulas'_errors_in_%_of_r²SCAN's_distance": {"ZBL": 3.9, "Kr–C": 14.6, "Molière": 24.7}, "of_the_methods_but_Hartree–Fock": {"spread_in_%_of_r²SCAN's_distance": 1.0, "against_ZBL": "all stop the atoms closer together"}}, {"energy_eV": 30, "distance_Å": {"r²SCAN": 0.764, "LDA": 0.76, "PBE0": 0.764, "ωB97M-V": 0.765, "Hartree–Fock": 0.767, "MP2": 0.764, "CCSD(T)": 0.764, "ZBL": 0.739, "Kr–C": 0.812, "Molière": 0.867}, "formulas'_errors_in_%_of_r²SCAN's_distance": {"ZBL": -3.2, "Kr–C": 6.3, "Molière": 13.5}, "of_the_methods_but_Hartree–Fock": {"spread_in_%_of_r²SCAN's_distance": 0.6, "against_ZBL": "all stop the atoms farther apart"}}, {"energy_eV": 100, "distance_Å": {"r²SCAN": 0.515, "LDA": 0.512, "PBE0": 0.515, "ωB97M-V": 0.515, "Hartree–Fock": 0.518, "MP2": 0.516, "CCSD(T)": 0.516, "ZBL": 0.4768, "Kr–C": 0.518, "Molière": 0.527}, "formulas'_errors_in_%_of_r²SCAN's_distance": {"ZBL": -7.4, "Kr–C": 0.6, "Molière": 2.3}, "of_the_methods_but_Hartree–Fock": {"spread_in_%_of_r²SCAN's_distance": 0.7, "against_ZBL": "all stop the atoms farther apart"}}, {"energy_eV": 300, "distance_Å": {"r²SCAN": 0.3009, "LDA": 0.3005, "PBE0": 0.3009, "ωB97M-V": 0.3011, "Hartree–Fock": 0.3011, "MP2": 0.3009, "CCSD(T)": 0.301, "ZBL": 0.2963, "Kr–C": 0.3154, "Molière": 0.3105}, "formulas'_errors_in_%_of_r²SCAN's_distance": {"ZBL": -1.5, "Kr–C": 4.8, "Molière": 3.2}, "of_the_methods_but_Hartree–Fock": {"spread_in_%_of_r²SCAN's_distance": 0.2, "against_ZBL": "all stop the atoms farther apart"}}, {"energy_eV": 1000, "distance_Å": {"r²SCAN": 0.1589, "LDA": 0.1589, "PBE0": 0.1589, "ωB97M-V": 0.1589, "Hartree–Fock": 0.1589, "MP2": 0.1589, "CCSD(T)": 0.1589, "ZBL": 0.1565, "Kr–C": 0.1637, "Molière": 0.1594}, "formulas'_errors_in_%_of_r²SCAN's_distance": {"ZBL": -1.5, "Kr–C": 3.1, "Molière": 0.3}, "of_the_methods_but_Hartree–Fock": {"spread_in_%_of_r²SCAN's_distance": 0.1, "against_ZBL": "all stop the atoms farther apart"}}, {"energy_eV": 3000, "distance_Å": {"r²SCAN": 0.0783, "LDA": 0.0783, "PBE0": 0.0783, "ωB97M-V": 0.0784, "Hartree–Fock": 0.0784, "MP2": 0.0784, "CCSD(T)": 0.0784, "ZBL": 0.0768, "Kr–C": 0.0798, "Molière": 0.077}, "formulas'_errors_in_%_of_r²SCAN's_distance": {"ZBL": -1.9, "Kr–C": 1.9, "Molière": -1.7}, "of_the_methods_but_Hartree–Fock": {"spread_in_%_of_r²SCAN's_distance": 0.0, "against_ZBL": "all stop the atoms farther apart"}}]}, "momentum_transfer_cross_section": {"about": "The classical scattering integral of 1 − cos θ over the impact area, at that energy in the centre-of-mass frame, by our own quadrature. A calculated curve counts only where it's positive, so the pair's attraction is left out. The nuclear stopping is the energy that the moving atom loses to one at rest, integrated over the impact area, and so is that area times half its loss in a head-on collision. It's for the elements' mean masses, and leaves out electronic stopping.", "values": [{"energy_eV": 100, "area_Å²": {"r²SCAN": 1.11, "LDA": 1.1, "PBE0": 1.11, "ωB97M-V": 1.11, "Hartree–Fock": 1.12, "MP2": 1.11, "CCSD(T)": 1.11, "ZBL": 0.973, "Kr–C": 1.16, "Molière": 1.26}, "formulas'_errors_in_%_of_r²SCAN's_area": {"ZBL": -12.4, "Kr–C": 4.8, "Molière": 13.8}, "nuclear_stopping": {"He on Al": {"energy_in_the_laboratory_eV": 115, "eV_Å²": {"r²SCAN": 28.7, "ZBL": 25.1}}, "Al on He": {"energy_in_the_laboratory_eV": 774, "eV_Å²": {"r²SCAN": 193.0, "ZBL": 169.0}}}}, {"energy_eV": 300, "area_Å²": {"r²SCAN": 0.451, "LDA": 0.447, "PBE0": 0.45, "ωB97M-V": 0.451, "Hartree–Fock": 0.453, "MP2": 0.451, "CCSD(T)": 0.451, "ZBL": 0.406, "Kr–C": 0.47, "Molière": 0.472}, "formulas'_errors_in_%_of_r²SCAN's_area": {"ZBL": -10.0, "Kr–C": 4.4, "Molière": 4.7}, "nuclear_stopping": {"He on Al": {"energy_in_the_laboratory_eV": 345, "eV_Å²": {"r²SCAN": 34.9, "ZBL": 31.5}}, "Al on He": {"energy_in_the_laboratory_eV": 2322, "eV_Å²": {"r²SCAN": 235.0, "ZBL": 212.0}}}}, {"energy_eV": 1000, "area_Å²": {"r²SCAN": 0.133, "LDA": 0.133, "PBE0": 0.133, "ωB97M-V": 0.133, "Hartree–Fock": 0.133, "MP2": 0.133, "CCSD(T)": 0.133, "ZBL": 0.129, "Kr–C": 0.144, "Molière": 0.138}, "formulas'_errors_in_%_of_r²SCAN's_area": {"ZBL": -3.2, "Kr–C": 7.8, "Molière": 3.6}, "nuclear_stopping": {"He on Al": {"energy_in_the_laboratory_eV": 1148, "eV_Å²": {"r²SCAN": 34.4, "ZBL": 33.3}}, "Al on He": {"energy_in_the_laboratory_eV": 7741, "eV_Å²": {"r²SCAN": 232.0, "ZBL": 224.0}}}}, {"energy_eV": 3000, "area_Å²": {"r²SCAN": 0.038, "LDA": 0.038, "PBE0": 0.038, "ωB97M-V": 0.038, "Hartree–Fock": 0.038, "MP2": 0.038, "CCSD(T)": 0.038, "ZBL": 0.0365, "Kr–C": 0.0399, "Molière": 0.0377}, "formulas'_errors_in_%_of_r²SCAN's_area": {"ZBL": -3.9, "Kr–C": 5.0, "Molière": -0.9}, "nuclear_stopping": {"He on Al": {"energy_in_the_laboratory_eV": 3445, "eV_Å²": {"r²SCAN": 29.5, "ZBL": 28.3}}, "Al on He": {"energy_in_the_laboratory_eV": 23223, "eV_Å²": {"r²SCAN": 199.0, "ZBL": 191.0}}}}]}, "electronic_states": {"about": "In r²SCAN. The screening is the energy as a share of the bare nuclei's repulsion. The spin is the excess of electrons with one spin over those with the other, or 2S. Where S² is well over S(S + 1), the determinant mixes several spin states, and its spin needn't be the true ground state's. Other methods' spins are given where their lowest configuration's differs. A dipole is positive if the second atom's end is. The next configuration's energy is over the lowest's, and is given only where one that was run lies within 1 eV. It has to differ in its numbers of σ, π, δ or φ electrons, or of doubly filled orbitals.", "values": [{"distance_Å": 0.05, "screening": 0.727, "electrons": "9 σ, 6 π", "spin": 3, "S²": 3.75, "highest_filled_level_eV": -6.71, "dipole_D": 0.06, "starts_tried": 9}, {"distance_Å": 0.07, "screening": 0.655, "electrons": "9 σ, 6 π", "spin": 3, "S²": 3.75, "highest_filled_level_eV": -6.61, "dipole_D": 0.17, "next_configuration_eV": 0.96, "starts_tried": 10}, {"distance_Å": 0.1, "screening": 0.565, "electrons": "9 σ, 6 π", "spin": 3, "S²": 3.75, "highest_filled_level_eV": -6.42, "dipole_D": 0.21, "next_configuration_eV": 0.69, "starts_tried": 9}, {"distance_Å": 0.125, "screening": 0.5, "electrons": "9 σ, 6 π", "spin": 3, "S²": 3.75, "highest_filled_level_eV": -6.27, "dipole_D": 0.12, "next_configuration_eV": 0.68, "starts_tried": 9}, {"distance_Å": 0.15, "screening": 0.443, "electrons": "9 σ, 6 π", "spin": 3, "S²": 3.75, "highest_filled_level_eV": -6.17, "dipole_D": 0.02, "next_configuration_eV": 0.75, "starts_tried": 9}, {"distance_Å": 0.2, "screening": 0.352, "electrons": "9 σ, 6 π", "spin": 3, "S²": 3.75, "highest_filled_level_eV": -6.07, "dipole_D": -0.1, "next_configuration_eV": 0.92, "starts_tried": 9}, {"distance_Å": 0.25, "screening": 0.287, "electrons": "9 σ, 6 π", "spin": 3, "S²": 3.75, "highest_filled_level_eV": -6.04, "dipole_D": -0.09, "starts_tried": 9}, {"distance_Å": 0.3, "screening": 0.242, "electrons": "9 σ, 6 π", "spin": 3, "S²": 3.75, "highest_filled_level_eV": -5.99, "dipole_D": 0.0, "next_configuration_eV": 0.99, "starts_tried": 9}, {"distance_Å": 0.35, "screening": 0.21, "electrons": "9 σ, 6 π", "spin": 3, "S²": 3.75, "highest_filled_level_eV": -5.86, "dipole_D": 0.12, "next_configuration_eV": 0.75, "starts_tried": 10}, {"distance_Å": 0.4, "screening": 0.186, "electrons": "9 σ, 6 π", "spin": 3, "S²": 3.75, "highest_filled_level_eV": -5.59, "dipole_D": 0.17, "spin_in_other_methods": {"LDA": 1, "ωB97M-V": 1, "CCSD(T)": 1}, "next_configuration_eV": 0.27, "starts_tried": 10}, {"distance_Å": 0.45, "screening": 0.164, "electrons": "10 σ, 5 π", "spin": 1, "S²": 0.77, "highest_filled_level_eV": -4.82, "dipole_D": -1.62, "spin_in_other_methods": {"Hartree–Fock": 3}, "next_configuration_eV": 0.26, "starts_tried": 9}, {"distance_Å": 0.5, "screening": 0.144, "electrons": "10 σ, 5 π", "spin": 1, "S²": 0.77, "highest_filled_level_eV": -4.49, "dipole_D": -1.74, "next_configuration_eV": 0.66, "starts_tried": 10}, {"distance_Å": 0.6, "screening": 0.106, "electrons": "10 σ, 5 π", "spin": 1, "S²": 0.78, "highest_filled_level_eV": -4.18, "dipole_D": -1.95, "starts_tried": 10}, {"distance_Å": 0.7, "screening": 0.0763, "electrons": "10 σ, 5 π", "spin": 1, "S²": 0.78, "highest_filled_level_eV": -4.08, "dipole_D": -2.13, "starts_tried": 10}, {"distance_Å": 0.8, "screening": 0.0541, "electrons": "10 σ, 5 π", "spin": 1, "S²": 0.77, "highest_filled_level_eV": -4.03, "dipole_D": -2.31, "starts_tried": 10}, {"distance_Å": 0.9, "screening": 0.0382, "electrons": "10 σ, 5 π", "spin": 1, "S²": 0.77, "highest_filled_level_eV": -3.97, "dipole_D": -2.44, "starts_tried": 10}, {"distance_Å": 1.0, "screening": 0.0271, "electrons": "10 σ, 5 π", "spin": 1, "S²": 0.77, "highest_filled_level_eV": -3.9, "dipole_D": -2.52, "starts_tried": 10}, {"distance_Å": 1.1, "screening": 0.0195, "electrons": "10 σ, 5 π", "spin": 1, "S²": 0.77, "highest_filled_level_eV": -3.82, "dipole_D": -2.52, "starts_tried": 9}, {"distance_Å": 1.2, "screening": 0.0144, "electrons": "10 σ, 5 π", "spin": 1, "S²": 0.77, "highest_filled_level_eV": -3.73, "dipole_D": -2.46, "starts_tried": 9}, {"distance_Å": 1.3, "screening": 0.0108, "electrons": "10 σ, 5 π", "spin": 1, "S²": 0.77, "highest_filled_level_eV": -3.64, "dipole_D": -2.35, "starts_tried": 9}, {"distance_Å": 1.4, "screening": 0.00841, "electrons": "10 σ, 5 π", "spin": 1, "S²": 0.77, "highest_filled_level_eV": -3.55, "dipole_D": -2.19, "starts_tried": 9}, {"distance_Å": 1.5, "screening": 0.00669, "electrons": "10 σ, 5 π", "spin": 1, "S²": 0.77, "highest_filled_level_eV": -3.48, "dipole_D": -2.01, "starts_tried": 8}, {"distance_Å": 1.6, "screening": 0.00543, "electrons": "10 σ, 5 π", "spin": 1, "S²": 0.77, "highest_filled_level_eV": -3.41, "dipole_D": -1.81, "starts_tried": 8}, {"distance_Å": 1.8, "screening": 0.0037, "electrons": "10 σ, 5 π", "spin": 1, "S²": 0.77, "highest_filled_level_eV": -3.33, "dipole_D": -1.4, "starts_tried": 7}, {"distance_Å": 2.0, "screening": 0.00254, "electrons": "10 σ, 5 π", "spin": 1, "S²": 0.77, "highest_filled_level_eV": -3.29, "dipole_D": -1.03, "starts_tried": 7}, {"distance_Å": 2.2, "screening": 0.00171, "electrons": "10 σ, 5 π", "spin": 1, "S²": 0.76, "highest_filled_level_eV": -3.28, "dipole_D": -0.72, "next_configuration_eV": 0.81, "starts_tried": 7}, {"distance_Å": 2.4, "screening": 0.00111, "electrons": "10 σ, 5 π", "spin": 1, "S²": 0.76, "highest_filled_level_eV": -3.28, "dipole_D": -0.49, "next_configuration_eV": 0.55, "starts_tried": 7}, {"distance_Å": 2.6, "screening": 0.000696, "electrons": "10 σ, 5 π", "spin": 1, "S²": 0.76, "highest_filled_level_eV": -3.29, "dipole_D": -0.33, "next_configuration_eV": 0.37, "starts_tried": 6}, {"distance_Å": 2.8, "screening": 0.000429, "electrons": "10 σ, 5 π", "spin": 1, "S²": 0.76, "highest_filled_level_eV": -3.3, "dipole_D": -0.22, "next_configuration_eV": 0.25, "starts_tried": 6}]}, "convergence_with_the_basis": [{"distance_Å": 0.07, "r²SCAN_eV": {"double_zeta": 3504.5, "triple_zeta": 3502.2, "quadruple_zeta": 3501.9}, "triple_over_quadruple_in_%": 0.0}, {"distance_Å": 0.3, "r²SCAN_eV": {"double_zeta": 303.3, "triple_zeta": 301.8, "quadruple_zeta": 301.5}, "triple_over_quadruple_in_%": 0.1}, {"distance_Å": 0.8, "r²SCAN_eV": {"double_zeta": 25.41, "triple_zeta": 25.31, "quadruple_zeta": 25.3}, "triple_over_quadruple_in_%": 0.0}, {"distance_Å": 1.3, "r²SCAN_eV": {"double_zeta": 3.169, "triple_zeta": 3.121, "quadruple_zeta": 3.118}, "triple_over_quadruple_in_%": 0.1}], "against_VASP": {"about": "How close VASP's PAW files can come. These are other runs than those above: r²SCAN without spin and with Fermi smearing of 0.3 eV, for the pair and its atoms, so that both codes treat spin and occupations alike. The values are free energies. VASP had its PBE-made files, a cubic box of 11 Å and the stated cutoff. Its error is against PySCF with all electrons, and includes those of its frozen cores, its overlapping spheres, its cutoff and its box, and that of PySCF's basis. The box's reached 3.5% in tests with Cs, at 3 eV. VASP's error is given as a percentage only where the all-electron repulsion is over 3 eV. A null is a run that didn't converge or finish, as VASP's may not where its spheres overlap far.", "values": [{"distance_Å": 0.35, "all_electrons_eV": 225.4, "VASP_eV": {"He and Al at 400 eV": 108.2, "He_GW and Al_sv_GW at 900 eV": null}, "error_in_%": {"He and Al at 400 eV": -52.0}}, {"distance_Å": 0.4, "all_electrons_eV": 174.2, "VASP_eV": {"He and Al at 400 eV": 86.53, "He_GW and Al_sv_GW at 900 eV": null}, "error_in_%": {"He and Al at 400 eV": -50.3}}, {"distance_Å": 0.45, "all_electrons_eV": 136.8, "VASP_eV": {"He and Al at 400 eV": 71.28, "He_GW and Al_sv_GW at 900 eV": null}, "error_in_%": {"He and Al at 400 eV": -47.9}}, {"distance_Å": 0.5, "all_electrons_eV": 107.7, "VASP_eV": {"He and Al at 400 eV": 59.9, "He_GW and Al_sv_GW at 900 eV": 33.86}, "error_in_%": {"He and Al at 400 eV": -44.4, "He_GW and Al_sv_GW at 900 eV": -68.6}}, {"distance_Å": 0.6, "all_electrons_eV": 66.5, "VASP_eV": {"He and Al at 400 eV": 43.17, "He_GW and Al_sv_GW at 900 eV": null}, "error_in_%": {"He and Al at 400 eV": -35.1}}, {"distance_Å": 0.7, "all_electrons_eV": 41.0, "VASP_eV": {"He and Al at 400 eV": 30.8, "He_GW and Al_sv_GW at 900 eV": 22.75}, "error_in_%": {"He and Al at 400 eV": -24.9, "He_GW and Al_sv_GW at 900 eV": -44.5}}, {"distance_Å": 0.8, "all_electrons_eV": 25.47, "VASP_eV": {"He and Al at 400 eV": 21.56, "He_GW and Al_sv_GW at 900 eV": 23.26}, "error_in_%": {"He and Al at 400 eV": -15.3, "He_GW and Al_sv_GW at 900 eV": -8.7}}, {"distance_Å": 0.9, "all_electrons_eV": 16.05, "VASP_eV": {"He and Al at 400 eV": 14.84, "He_GW and Al_sv_GW at 900 eV": 16.11}, "error_in_%": {"He and Al at 400 eV": -7.5, "He_GW and Al_sv_GW at 900 eV": 0.4}}, {"distance_Å": 1.0, "all_electrons_eV": 10.31, "VASP_eV": {"He and Al at 400 eV": 10.07, "He_GW and Al_sv_GW at 900 eV": 10.5}, "error_in_%": {"He and Al at 400 eV": -2.4, "He_GW and Al_sv_GW at 900 eV": 1.8}}, {"distance_Å": 1.1, "all_electrons_eV": 6.795, "VASP_eV": {"He and Al at 400 eV": 6.795, "He_GW and Al_sv_GW at 900 eV": 6.9}, "error_in_%": {"He and Al at 400 eV": 0.0, "He_GW and Al_sv_GW at 900 eV": 1.6}}, {"distance_Å": 1.2, "all_electrons_eV": 4.617, "VASP_eV": {"He and Al at 400 eV": 4.635, "He_GW and Al_sv_GW at 900 eV": 4.66}, "error_in_%": {"He and Al at 400 eV": 0.4, "He_GW and Al_sv_GW at 900 eV": 0.9}}, {"distance_Å": 1.3, "all_electrons_eV": 3.247, "VASP_eV": {"He and Al at 400 eV": 3.247, "He_GW and Al_sv_GW at 900 eV": 3.257}, "error_in_%": {"He and Al at 400 eV": 0.0, "He_GW and Al_sv_GW at 900 eV": 0.3}}, {"distance_Å": 1.4, "all_electrons_eV": 2.364, "VASP_eV": {"He and Al at 400 eV": 2.357, "He_GW and Al_sv_GW at 900 eV": 2.361}}, {"distance_Å": 1.5, "all_electrons_eV": 1.776, "VASP_eV": {"He and Al at 400 eV": 1.767, "He_GW and Al_sv_GW at 900 eV": 1.779}}]}, "run_times": ["a free atom's levels in PySCF, in r²SCAN and then Hartree–Fock, to choose its frozen core, 2 runs (1 atoms): 2 s each on 16 vCPUs (AMD EPYC).", "all-electron runs of a free atom in PySCF: a search of its configurations in r²SCAN, and then LDA, PBE0, ωB97M-V, Hartree–Fock, MP2 and CCSD(T), 2 runs (1 atoms): 6 to 30 s each on 16 vCPUs (AMD EPYC).", "all-electron runs of the pair at each distance in PySCF: a search of its configurations in r²SCAN, and then LDA, PBE0, ωB97M-V, Hartree–Fock, MP2 and CCSD(T) (2 atoms): 231 s on 16 vCPUs (AMD EPYC).", "a search of the pair's configurations, in all-electron Hartree–Fock in PySCF (2 atoms): 16 s on 16 vCPUs (AMD EPYC).", "all-electron r²SCAN single points without spin in PySCF, of the pair and its atoms (2 atoms): 17 s on 16 vCPUs (AMD EPYC)."]}